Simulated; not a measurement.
{"formula": "Zr2NbZn6", "space_group": "P6/mmm", "property": "plasma frequency and Fermi velocity", "method": {"name": "r²SCAN", "program": "The DFT code and BoltzTraP2 26.3.1", "known_error": "In our tests on 28 metals, its plasma frequencies missed the measured ones by 13% in the median and were mostly too high, most of all in the magnets Fe and FeSn, at 1.7 and 2.6 times the measured."}, "notes": ["BoltzTraP2 interpolated the bands from 315 irreducible k-points. The sums over the Fermi surface are at 300 K, without spin–orbit coupling. The plasma frequency is Drude's, unscreened. All electrons are taken to have one mean free path λ, which isn't calculated. Correlations that make electrons heavier are left out."], "structure": {"cell": {"a": 7.388, "c": 3.118}, "sites": [["Zr", "2c", "1/3", "2/3", 0], ["Nb", "1a", 0, 0, 0], ["Zn", "6k", 0.3297, 0, 0.5]], "relaxed_in": "r²SCAN", "starting_structure": "a calculated one from the Alexandria database"}, "values": {"plasma_frequency_eV": 3.37, "rms_fermi_velocity_1e5_m_per_s": 3.13, "resistivity_times_mean_free_path_1e-16_ohm_m2": 14.7, "lowest_plasma_frequency_eV": 2.91, "highest_plasma_frequency_eV": 4.14, "resistivity_times_mean_free_path_along_best_axis_1e-16_ohm_m2": 9.89, "resistivity_times_mean_free_path_along_worst_axis_1e-16_ohm_m2": 19.4}, "ground_state": {"method": "r²SCAN", "program": "dft", "energy_above_hull_meV_per_atom": 78, "magnetic_order": "none"}, "notes_on_the_results": {"notes": ["The plasma frequency is 2.91 eV in the ab plane and 4.14 along c, with a root mean square of 3.37. On their own k-mesh, these sums have 0.72 states per eV and atom at the Fermi level.", "The resistivity times λ is 19.4 × 10⁻¹⁶ Ω m² in the ab plane and 9.89 along c, with a harmonic mean of 14.7."]}, "run_times": {"this_property": ["r²SCAN single point with band energies, 2 runs (9 atoms, 351 k-points): 16 s (bands at 64 k-points) and 20 s (bands at 132 k-points) on 4 vCPUs (Intel Xeon).", "r²SCAN single point with band energies, 3 runs (9 atoms, 351 k-points): from 10 s (bands at 320 k-points) to 17 s (bands at 315 k-points) on 16 vCPUs (AMD EPYC), summing to 42 s.", "BoltzTraP2, band interpolation and Boltzmann transport, 3 runs (9 atoms): from 5 s (6 bands, 64 irreducible k-points) to 7 s (8 bands, 315 irreducible k-points) on 4 vCPUs (AMD EPYC), summing to 18 s.", "Together these used 15 vCPU-minutes."]}}